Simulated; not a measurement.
{"formula": "EuZnSbF", "space_group": "P4/nmm", "property": "dielectric response", "method": {"name": "PBEsol+U (U = 8.8 eV on Eu) perturbation theory, at 0 K", "program": "dft", "known_error": "In our tests of PBEsol on magnetic insulators, nearly all with a U, the electronic permittivity was typically 17% above the measured one (17 crystals, whose mean errors ran from 5 to 40%), and the static one typically 15% off, mostly too high, and at worst by about 43% (19, many measured at room temperature)."}, "notes": ["The values leave out spin–orbit coupling.", "The remaining notes are on the crystal's structure and ground state.", "r²SCAN can make the volume of a compound of divalent Eu 5% too small.", "r²SCAN puts europium's filled 4f states too high, so the real gap may be much wider than r²SCAN's.", "r²SCAN can choose the wrong magnetic order, or give one to a crystal that really has none."], "caution": "The crystal's structure or ground state is in some doubt; see the notes after the results.", "values": {"static_permittivity": null, "electronic_permittivity": null, "ionic_permittivity": null, "refractive_index": null, "principal_refractive_indices": null, "birefringence": null, "reflectance_below_the_gap": null, "electronic_polarisability_Å3_per_formula_unit": null, "static_permittivity_tensor": null, "electronic_permittivity_tensor": null, "born_charges_e": null, "infrared_active_frequencies_cm-1": null, "permittivity_that_each_adds": null, "other_optical_frequencies_cm-1": null, "highest_polar_longitudinal_frequency_cm-1": null}, "structure": {"origin_choice": 2, "cell": {"a": 4.271, "c": 9.325}, "sites": [["Eu", "2c", 0.25, 0.25, 0.3564], ["Zn", "2a", 0.75, 0.25, 0], ["Sb", "2c", 0.25, 0.25, 0.8188], ["F", "2b", 0.75, 0.25, 0.5]], "relaxed_in": "r²SCAN", "starting_structure": "a calculated one from the Open Quantum Materials Database"}, "ground_state": {"method": "r²SCAN", "program": "dft", "energy_above_hull_meV_per_atom": 0, "magnetic_order": "antiferromagnetic", "kind_of_order_is_decided_in_this_method": false}, "notes_on_the_results": {"notes": ["No permittivity is given. In r²SCAN the gap is under 0.3 eV, so the crystal was relaxed again in PBEsol+U, with a U of 8.8 eV on Eu. These results are for that crystal, and the structure that is given is the one from which it began. The new cell is 1.4% smaller. In PBEsol+U the crystal has no gap, so it screens a steady field completely.", "The remaining notes are on the crystal's structure and ground state.", "Going by its formulas, the lowest mixture of competing phases holds more trivalent Eu than the crystal does. r²SCAN binds that ion too weakly, and so puts the crystal too low against that mixture.", "The magnetic order is undecided, since the lowest states are too close to rank with confidence."]}, "run_times": {"this_property": ["PBEsol+U single point, 4 runs (16 atoms, spin-polarised): from 6 s (18 k-points, light settings) to 12 s (36 k-points) on 4 vCPUs (Intel Xeon), summing to 35 s.", "PBEsol+U single point (16 atoms, 280 k-points, spin-polarised): 19 s on 16 vCPUs (Intel Xeon).", "PBEsol+U search for the lowest filling of the orbitals, 2 runs (16 atoms, 8 k-points, spin-polarised, light settings): 16 to 17 s each on 4 vCPUs (Intel Xeon).", "PBEsol+U relaxation (16 atoms, 108 k-points, spin-polarised, 6 steps): 22 s on 16 vCPUs (Intel Xeon).", "PBEsol+U single point with band energies, 3 runs (16 atoms, 280 k-points, spin-polarised): from 10 s (bands at 14 k-points) to 47 s (bands at 143 k-points) on 16 vCPUs, summing to 98 s.", "Together these used 42 vCPU-minutes."]}}